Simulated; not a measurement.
{"formula": "Ca2BN2H", "space_group": "Pnma", "property": "dielectric response", "method": {"name": "r²SCAN perturbation theory, at 0 K", "program": "dft"}, "notes": ["Any group that turns in the real crystal, and would add to the static permittivity, is held here in one orientation.", "The indices and the reflectance, at normal incidence, hold well below the gap and above the vibrations, and the polarisability is by Clausius and Mossotti's relation. A single permittivity is a mean over directions, and the single index and the reflectance follow from the mean electronic permittivity. The principal indices are listed lowest first, and the birefringence is their spread.", "Tensors have x along a and y in the plane of a and b, and a Born tensor is that of the atom at its site's listed position, with a row for each direction of the field. An element's sites are numbered in the structure's order.", "The listed frequencies are harmonic, at Γ and transverse, with each degenerate set given once. Stability away from Γ wasn't calculated.", "The remaining notes are on the crystal's structure and ground state.", "The gap in r²SCAN is typically 20 to 30% too narrow, by our tests."], "values": {"static_permittivity": 10.3, "electronic_permittivity": 3.9, "ionic_permittivity": 6.43, "refractive_index": 1.98, "principal_refractive_indices": [1.9, 1.953, 2.069], "birefringence": 0.169, "reflectance_below_the_gap": 0.107, "electronic_polarisability_Å3_per_formula_unit": 9.77, "static_permittivity_tensor": [[9.65, 0, 0], [0, 9.75, 0], [0, 0, 11.6]], "electronic_permittivity_tensor": [[3.82, 0, 0], [0, 3.61, 0], [0, 0, 4.28]], "born_charges_e": [{"site": "Ca1", "mean": 2.47, "tensor": [[2.62, 0, 0.04], [0, 2.41, 0], [0.02, 0, 2.37]]}, {"site": "Ca2", "mean": 2.18, "tensor": [[1.91, 0, -0.12], [0, 2.2, 0], [0.09, 0, 2.43]]}, {"site": "B", "mean": 0.87, "tensor": [[0.8, 0, -1.46], [0, -0.16, 0], [-1.53, 0, 1.99]]}, {"site": "N1", "mean": -2.27, "tensor": [[-2.18, 0, 0.54], [0, -1.72, 0], [0.68, 0, -2.91]]}, {"site": "N2", "mean": -2.29, "tensor": [[-2.19, 0, 0.57], [0, -1.77, 0], [0.59, 0, -2.91]]}, {"site": "H", "mean": -0.96, "tensor": [[-0.95, 0, -0.06], [0, -0.96, 0], [0.02, 0, -0.98]]}], "infrared_active_frequencies_cm-1": [116, 130, 158, 165, 182, 217, 230, 238, 261, 289, 306, 313, 324, 353, 373, 603, 609, 613, 751, 783, 787, 940, 985, 1088, 1089, 1752, 1768], "permittivity_that_each_adds": [0.0, 0.0, 0.06, 0.16, 0.08, 0.09, 0.86, 1.08, 0.06, 1.07, 0.78, 0.56, 0.29, 0.23, 0.07, 0.06, 0.08, 0.06, 0.26, 0.02, 0.28, 0.15, 0.0, 0.0, 0.0, 0.09, 0.04], "other_optical_frequencies_cm-1": [50, 92, 108, 110, 130, 139, 148, 152, 159, 171, 199, 224, 235, 235, 237, 244, 260, 272, 274, 302, 304, 305, 307, 340, 357, 391, 604, 605, 605, 613, 631, 789, 867, 873, 877, 878, 893, 902, 1086, 1089, 1739, 1818], "highest_polar_longitudinal_frequency_cm-1": 1811}, "structure": {"cell": {"a": 9.158, "b": 3.654, "c": 9.953}, "sites": [["Ca", "4c", 0.0264, 0.25, 0.1557], ["Ca", "4c", 0.1768, 0.25, 0.5241], ["B", "4c", 0.2344, 0.25, 0.8236], ["N", "4c", 0.1525, 0.25, 0.9359], ["N", "4c", 0.321, 0.25, 0.7171], ["H", "4c", 0.4592, 0.25, 0.104]], "relaxed_in": "r²SCAN", "starting_structure": "a measured one from the Crystallography Open Database"}, "ground_state": {"method": "r²SCAN", "program": "dft", "energy_above_hull_meV_per_atom": 0, "magnetic_order": "none"}, "notes_on_the_results": {"notes": ["Of the 6.43 that the ions add to the mean permittivity, 1.08 comes from the vibration at 238 cm⁻¹ (kinetic energy 43% N, 42% Ca and 15% B), 1.07 from that at 289 cm⁻¹ (58% Ca and 33% N) and 0.86 from that at 230 cm⁻¹ (77% N and 15% Ca). The lowest vibration that adds 0.1 or more is at 165 cm⁻¹ (84% Ca and 14% N), and adds 0.16. The polar vibrations' mean frequency, weighted by what each adds and taken over inverse squares, is 282 cm⁻¹.", "The lowest optical vibration's kinetic energy is 63% Ca and 36% N, and the highest one's 69% B and 30% N.", "The structure's symmetry forbids piezoelectricity."], "on_the_method": {"known_error": "In our tests against measurements, in r²SCAN, electronic permittivities of main-group and closed-shell compounds were typically 4% too high (65 crystals), and static ones under 20 were 4% off (85, mostly measured at room temperature), but no tested crystal was molecular or hydrogen-bonded."}}, "run_times": {"this_property": ["r²SCAN DFPT Γ-point phonons, permittivity and Born charges with their ground state (24 atoms, 32 k-points, further k-points of its own for the field's response): 94 s on 16 vCPUs (Intel Xeon)."]}}